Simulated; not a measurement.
{"formula": "CaRh2Sn4", "space_group": "Pnma", "property": "relaxed structure and formation energy", "method": {"name": "r²SCAN", "program": "dft", "known_error": "On alloys and other crystals with few anions or none in our tests, it missed measured formation enthalpies by 0.05 eV per atom and volumes by 1.5% on average. Its competing phases and elements may have used any of our builds. Put on one zero, their energies agreed within 0.13 meV per atom in nine of ten, but about one magnetic run in fifty ended in another state."}, "notes": ["A learned potential took the relaxation's first steps, and DFT finished it. No distortion of lower symmetry was looked for, except any that an order of spins or orbitals brings, so the crystal may be unstable against one.", "The values with spin–orbit coupling rest on a further run, with no atom moved. All the others leave it out.", "The hull is built from a list of measured and predicted phases of these elements, in the same method. Most of those were relaxed by a learned potential and then loosely by DFT, which in a few left the potential's cell as it was.", "In our tests the cohesive energies of 22 transition metals missed by 0.4 eV per atom on average, and a compound carries its elements' errors in proportion.", "The states at the Fermi level are averaged over about 0.1 eV.", "A label such as Rh1 counts that element's sites, in the structure's order.", "The formation energy is relative to fcc Ca, fcc Rh and grey Sn.", "Our list of phases has no other structure of this formula, so none was compared.", "r²SCAN puts grey tin, the reference for Sn, about 0.1 eV per atom too far below white tin, the metal (against the real difference in Mehl et al., arXiv:2010.07168). So a metal's formation energy can be about 0.1 eV too high for each Sn atom, as our fit to measured intermetallics also finds, with a wide scatter. That changes its energy above the hull only where elemental Sn is a competing phase."], "values": {"formation_energy_eV_per_atom": -0.581, "energy_above_hull_meV_per_atom": 6, "cohesive_energy_eV_per_atom": 4.3, "band_gap_eV": 0.0, "states_at_fermi_level_per_eV_per_atom": 0.29, "unenhanced_sommerfeld_coefficient_mJ_per_K2_per_mol_of_atoms": 0.69, "density_g_per_cm3": 8.1, "volume_Å3_per_atom": 21.1, "magnetic_order": "none", "formation_energy_with_spin_orbit_eV_per_atom": -0.577, "band_gap_with_spin_orbit_eV": 0.0, "states_at_fermi_level_with_spin_orbit_per_eV_per_atom": 0.3, "dimensions_of_bonding": 3, "is_polar": false, "nearest_neighbours_Å": {"Rh–Sn": 2.71, "Ca–Sn": 3.14}, "neighbours": {"Ca": "10 Sn at 3.14 to 3.68 Å and 4 Rh (2 at 3.44 and 2 at 3.46 Å) [1 more Sn at 4.08 Å]", "Rh1 and Rh2": "7 Sn at 2.71 to 2.82 Å and 2 Ca at 3.44 to 3.46 Å", "Sn1": "4 Rh (1 at 2.71, 1 at 2.72 and 2 at 2.81 Å), 9 Sn at 3.14 to 3.69 Å and 1 Ca at 3.68 Å [1 more Ca at 4.08 Å]", "Sn2 and Sn4": "3 Rh at 2.71 to 2.77 Å, 4 Sn at 3.06 to 3.23 Å and 3 Ca at 3.14 to 3.40 Å", "Sn3": "4 Rh (1 at 2.73, 2 at 2.76 and 1 at 2.82 Å), 5 Sn (1 at 3.06, 2 at 3.23 and 2 at 3.31 Å) and 3 Ca (2 at 3.17 and 1 at 3.53 Å)"}, "lowest_mixture_of_other_formulas": [{"formula": "CaRh4Sn6", "space_group": "I-42m", "share_of_atoms": 0.786, "formation_energy_eV_per_atom": -0.597, "structure_is_from": "OQMD"}, {"formula": "CaSn2", "space_group": "R-3m", "share_of_atoms": 0.214, "formation_energy_eV_per_atom": -0.548, "structure_is_by_analogy": true}], "energy_above_that_mixture_meV_per_atom": 6}, "structure": {"cell": {"a": 18.45, "b": 4.424, "c": 7.237}, "sites": [["Ca", "4c", 0.1432, 0.25, 0.0093], ["Rh", "4c", 0.214, 0.25, 0.5199], ["Rh", "4c", 0.4641, 0.25, 0.7548], ["Sn", "4c", 0.0675, 0.25, 0.479], ["Sn", "4c", 0.3062, 0.25, 0.2289], ["Sn", "4c", 0.3174, 0.25, 0.8064], ["Sn", "4c", 0.4672, 0.25, 0.3718]], "relaxed_in": "r²SCAN", "before_relaxation": {"source": "a calculated one from the Alexandria database", "space_group": "Pnma", "cell": {"a": 18.683, "b": 4.45, "c": 7.254}, "sites": [["Ca", "4c", 0.1426, 0.25, 0.014], ["Rh", "4c", 0.2151, 0.25, 0.5256], ["Rh", "4c", 0.4635, 0.25, 0.7562], ["Sn", "4c", 0.069, 0.25, 0.4828], ["Sn", "4c", 0.3067, 0.25, 0.2341], ["Sn", "4c", 0.3173, 0.25, 0.8089], ["Sn", "4c", 0.4671, 0.25, 0.3701]]}}, "notes_on_the_results": {"notes": ["The relaxed crystal is itself among the listed phases, one from Alexandria.", "No moments survive from a start with parallel spins."]}, "run_times": {"relaxation_and_ground_state": ["The learned potential PET-MAD, first guess at the structure, which DFT may not use (28 atoms): 16 s on 4 vCPUs (Intel Xeon).", "r²SCAN single point, 4 runs (28 atoms): from 51 s (56 k-points, light settings) to 2.0 min (160 k-points) on 4 vCPUs (Intel Xeon), summing to 5.4 min.", "r²SCAN relaxation (28 atoms, 70 k-points, 5 steps): 37 s on 16 vCPUs (AMD EPYC).", "r²SCAN single point with band energies (28 atoms, 100 k-points, bands at 108 k-points): 2.0 min on 4 vCPUs (AMD EPYC 9R45).", "r²SCAN single point with density of states (28 atoms, 30 k-points, 240-point k-mesh for the density of states): 67 s on 4 vCPUs (AMD EPYC 9R45).", "r²SCAN+SOC single point with density of states (28 atoms, 30 k-points, 240-point k-mesh for the density of states): 1.7 min on 16 vCPUs (Intel Xeon).", "Together these used 72 vCPU-minutes."]}}